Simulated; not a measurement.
{"reaction": "ZnCl(OtBu) → Zn(OtBu) + Cl", "what": "Loss of Cl from (tert-butoxo)chlorozinc as a radical, in the gas", "ligands": {"OtBu": "tert-butoxo"}, "about": "Each species is calculated as one uncharged molecule in vacuum, in its lowest form found, whatever its form in a real solid, liquid or vapour. Molecules are chosen to fill series, and some have never been made.", "series": ["Loss of X from Zn(OtBu)X as a radical, in the gas", "Loss of Cl from ZnClZ as a radical, in the gas"], "method": {"program": "The DFT code, in Gaussian basis sets, with all electrons and scalar relativity (X2C).", "structures": "Shapes, conformers and spins were searched with the learned potential OrbMol-v2. The lowest few of each spin were then relaxed in PBE0-D3(BJ), which also gave the harmonic vibrations. That used x2c-TZVPPall on C and H, and the energies' basis on other atoms.", "energies": "Single points on those structures, each with a search for lower electronic states, in x2c-TZVPPall (quadruple zeta from K on) with added diffuse functions, and with no counterpoise correction. Open shells are unrestricted, and so is a singlet where that lowers it. Each species has the spin that is lowest in ωB97M-V, which is the main method. ωB97M(2) is a double hybrid.", "CCSD(T)": "On restricted Hartree–Fock orbitals, in x2c-TZVPPall, plus MP2's change on going to x2c-QZVPPall with added diffuse functions. Hf to Hg instead have cc-pwCVTZ-PP and cc-pwCVQZ-PP, with core potentials. The valence is correlated, with any shells just under it, and the rest is frozen. It isn't extrapolated to a complete basis.", "thermal_terms": "An ideal gas at 1 bar, of rigid rotors with PBE0-D3(BJ)'s unscaled harmonic vibrations. The entropy of modes under about 100 cm⁻¹ is damped by Grimme's formula. Only one conformer counts, so entropies and free energies of floppy molecules are rough. All the methods share these terms, and the spin–orbit shift.", "charges_and_bond_orders": "Intrinsic charges and spin populations come from the DFT code's own form of intrinsic atomic orbitals, and bond orders are Wiberg–Mayer indices in similar orbitals.", "spin_orbit_coupling": "Only degenerate radicals' first-order lowering is counted, from their PBE0 orbitals, or for a free atom from the DFT code's built-in PBE atom."}, "check_against_measurements": "On 36 measured main-group bond enthalpies (nearly all to H, halogens or alkyls, and none of them to Ga or In), ωB97M-V is off by a mean of 10 kJ/mol (3.1%), and passes the marks that were set beforehand. Its changes between like molecules are 18% off, and 40 of the 40 clear ones have the right sign. The other methods' mean errors are PBE0-D3(BJ) 4.7% on 39, r²SCAN-D4 5.4% on 39, ωB97M(2) 3.3%, CCSD(T) 3.3% on 38. Cases that the two ωB97M functionals were probably fitted to don't count for those.", "check_of_the_search": "Of 139 random reactions that were searched again, with 2.5 times the effort and other random starts, 0 of 263 species and 2 of 32 saddles came out over 4 kJ/mol lower. The largest fall in a barrier was 41 kJ/mol (13%). The reaction enthalpies moved by a mean of 0.1 kJ/mol (0.04%). That leaves out 1 whose repeat hadn't ended.", "products_less_reactants": {"enthalpy_at_298_K_kJ_per_mol": {"ωB97M-V": 441.1, "PBE0-D3(BJ)": 432.4, "r²SCAN-D4": 434.0, "ωB97M(2)": 437.6, "CCSD(T)": 440.1}, "agreement": "The 5 values agree on its sign. They span 9 kJ/mol, or 2% of ωB97M-V's.", "its_parts_kJ_per_mol": {"ωB97M-V electronic energy": 448.1, "spin–orbit shift": -3.7, "PBE0-D3(BJ) zero-point energy": -5.2, "heating to 298 K": 1.9}, "PBE0-D3(BJ)_entropy_at_298_K_J_per_mol_K": 133, "ωB97M-V_Gibbs_energy_at_1_bar_kJ_per_mol": {"298 K": 402, "500 K": 374, "700 K": 346}, "D3(BJ)_dispersion's_part_of_PBE0's_value_kJ_per_mol": 4.1}, "the_broken_bond_in_PBE0-D3(BJ)": {"ligand": "Cl", "distances_Å": {"Zn–Cl": 2.068}, "bond_order": 0.52, "relaxed_force_constant_N_per_m": 266, "ligand's_intrinsic_charge_e": -0.67, "ligand's_Bader_charge_e": -0.57, "electronic_energy_to_part_the_unrelaxed_fragments_kJ_per_mol": 443, "their_relaxation_afterwards_kJ_per_mol": {"the rest": -4, "the ligand": 0}}, "ceilings_on_the_rate": {"method": "A rough ceiling, as no path was searched: the equilibrium constant, times the rate at which the two products would rejoin if every collision of hard spheres 5 Å across did so, and at most kT/h. A barrier to rejoining, a change of spin or the need to line up makes the real rate lower, perhaps by powers of ten. It's the forward rate alone, in the high-pressure limit, so a small molecule at a reactor's pressure can be far slower, and a surface far faster. The rates aren't checked against measurements, and an error of 10 kJ/mol changes one 8-fold at 300 °C. The methods share their entropies, whose error can be tenfold too, and isn't in the spread.", "200 °C": {"log10_of_the_rate_per_s": {"ωB97M-V": -31.8, "PBE0-D3(BJ)": -30.8, "r²SCAN-D4": -31.0, "ωB97M(2)": -31.4, "CCSD(T)": -31.7}, "spread_across_methods_in_powers_of_ten": 1.0, "in_ωB97M-V": {"set_by": "the products' parting", "ΔH_kJ_per_mol": 441, "log10_of_the_prefactor_of_exp(−ΔH/RT)_per_s": 16.9}}, "300 °C": {"log10_of_the_rate_per_s": {"ωB97M-V": -23.3, "PBE0-D3(BJ)": -22.5, "r²SCAN-D4": -22.7, "ωB97M(2)": -23.0, "CCSD(T)": -23.2}, "spread_across_methods_in_powers_of_ten": 0.8, "in_ωB97M-V": {"set_by": "the products' parting", "ΔH_kJ_per_mol": 441, "log10_of_the_prefactor_of_exp(−ΔH/RT)_per_s": 16.9}}, "400 °C": {"log10_of_the_rate_per_s": {"ωB97M-V": -17.3, "PBE0-D3(BJ)": -16.7, "r²SCAN-D4": -16.8, "ωB97M(2)": -17.1, "CCSD(T)": -17.3}, "spread_across_methods_in_powers_of_ten": 0.7, "in_ωB97M-V": {"set_by": "the products' parting", "ΔH_kJ_per_mol": 441, "log10_of_the_prefactor_of_exp(−ΔH/RT)_per_s": 16.9}}}, "species": [{"species": "ZnCl(OtBu)", "name": "(tert-butoxo)chlorozinc", "formula": "C4H9ClOZn", "spin": "singlet", "starts_relaxed": {"by the learned potential": 32, "by DFT, until clearly higher": 2}, "in_PBE0-D3(BJ)": {"bonds_to_the_centre": [{"ligand": "Cl", "count": 1, "distances_Å": {"Zn–Cl": 2.068}, "bond_order": 0.52, "relaxed_force_constant_N_per_m": 266, "ligand's_intrinsic_charge_e": -0.67}, {"ligand": "OtBu", "count": 1, "distances_Å": {"Zn–O": 1.757}, "bond_order": 0.48, "relaxed_force_constant_N_per_m": 356, "ligand's_intrinsic_charge_e": -0.7}], "angles_degrees": {"Cl–Zn–O": [176]}, "centre's_charge_e": {"intrinsic": 1.37, "Bader": 1.16}, "dipole_moment_D": 2.0, "highest_filled_level_eV": -7.69, "orbital_gap_eV": 6.56, "zero_point_energy_kJ_per_mol": 332.0, "entropy_at_298_K_J_per_mol_K": 405, "strongest_harmonic_infrared_bands_[cm⁻¹,km/mol]": [[1001, 119], [1222, 129], [3025, 52], [3103, 73], [3137, 52]], "atoms_Å": "Zn 0.000 0.000 0.000; Cl -1.944 0.246 0.661; C 2.361 -2.166 0.410; C 2.319 -1.298 -0.841; C 1.596 -2.029 -1.965; C 3.731 -0.930 -1.275; O 1.664 -0.073 -0.560; H 1.347 -2.437 0.725; H 2.910 -3.094 0.238; H 2.842 -1.625 1.226; H 2.112 -2.950 -2.244; H 0.581 -2.301 -1.656; H 1.528 -1.389 -2.846; H 3.695 -0.288 -2.156; H 4.237 -0.387 -0.476; H 4.314 -1.822 -1.516"}}, {"species": "Zn(OtBu)", "name": "(tert-butoxo)zinc", "formula": "C4H9OZn", "spin": "doublet", "⟨S²⟩_in_ωB97M-V": 0.754, "starts_relaxed": {"by the learned potential": 24, "by DFT, until clearly higher": 1}, "in_PBE0-D3(BJ)": {"bonds_to_the_centre": [{"ligand": "OtBu", "count": 1, "distances_Å": {"Zn–O": 1.822}, "bond_order": 0.49, "relaxed_force_constant_N_per_m": 233, "ligand's_intrinsic_charge_e": -0.75}], "centre's_charge_e": {"intrinsic": 0.75, "Bader": 0.59}, "centre's_intrinsic_spin_population": 0.74, "dipole_moment_D": 1.22, "highest_filled_level_eV": -6.05, "orbital_gap_eV": 3.05, "zero_point_energy_kJ_per_mol": 326.9, "entropy_at_298_K_J_per_mol_K": 372, "strongest_harmonic_infrared_bands_[cm⁻¹,km/mol]": [[978, 55], [1220, 104], [3028, 43], [3103, 80], [3132, 61]], "atoms_Å": "Zn 0.000 0.000 0.000; C 2.118 2.490 -0.530; C 0.650 2.624 -0.921; C 0.461 2.249 -2.387; C 0.182 4.058 -0.689; O -0.156 1.813 -0.096; H 2.754 3.161 -1.112; H 2.246 2.720 0.529; H 2.466 1.466 -0.704; H 0.805 1.224 -2.565; H 1.025 2.909 -3.049; H -0.595 2.307 -2.654; H -0.873 4.151 -0.950; H 0.757 4.761 -1.294; H 0.299 4.322 0.363"}}, {"species": "Cl", "name": "chlorine atom", "formula": "Cl", "smiles": "[Cl]", "spin": "doublet", "⟨S²⟩_in_ωB97M-V": 0.752}], "run_times": ["search over shapes, conformers and spins, with the learned potential OrbMol-v2, 2 runs (15 to 16 atoms): 22 to 79 s each on 4 vCPUs (AMD EPYC, Intel Xeon).", "PBE0-D3(BJ) relaxations and vibrations, in the DFT code, 2 runs (15 to 16 atoms): 133 to 250 s each on 8 vCPUs (AMD EPYC, Intel Xeon).", "single points in four functionals, with PBE0's charges and bond orders, in the DFT code, 2 runs (15 to 16 atoms): 63 to 85 s each on 8 vCPUs (AMD EPYC).", "PBE0-D3(BJ) relaxations and vibrations, in the DFT code (1 atoms): 5 s on 4 vCPUs (Intel Xeon).", "single points in four functionals, with PBE0's charges and bond orders, in the DFT code (1 atoms): 7 s on 4 vCPUs (Intel Xeon).", "CCSD(T) in a triple-zeta basis, and MP2 in a quadruple-zeta one, in the DFT code (16 atoms): 389 s on 16 vCPUs (AMD EPYC).", "CCSD(T) in a triple-zeta basis, and MP2 in a quadruple-zeta one, in the DFT code, in which at least one calculation stopped for want of memory (15 atoms): 162 s on 16 vCPUs (Intel Xeon).", "CCSD(T) in a triple-zeta basis, and MP2 in a quadruple-zeta one, in the DFT code (15 atoms): 472 s on 32 vCPUs (AMD EPYC).", "CCSD(T) in a triple-zeta basis, and MP2 in a quadruple-zeta one, in the DFT code (1 atoms): 4 s on 4 vCPUs (AMD EPYC).", "PBE0-D3(BJ) single points of the two unrelaxed fragments, in the DFT code (15 atoms): 7 s on 4 vCPUs (AMD EPYC)."]}